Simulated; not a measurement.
{"material": "amorphous Ge₄₃Si₁₇Se₄₀", "family": "infrared chalcogenide glasses", "design": {"base": "Ge", "second": "Si", "second_percent": 17, "third": "Se", "third_percent": 40, "fourth": null, "fourth_percent": 0}, "nominal_atomic_percent": {"Ge": 43.0, "Se": 40.0, "Si": 17.0}, "method": "A learned potential (a NEP) cooled 6 melts of about 100 atoms (starting temperature 1200 K) at 0.7 K/ps, under 0.3 GPa, and another, PET-MAD, annealed them. r²SCAN+rVV10 then relaxed each glass's atoms and volume at 0 K. The melts were cooled under a load, which was chosen to bring six trial glasses near their measured densities. So fast a quench leaves more disorder than a real glass has, and the composition may really crystallise or unmix. VASP then calculated the cells in r²SCAN+rVV10 at one k-point, without spin. A cell counts as relaxed if no force is over 0.15 eV/Å. A learned potential proposes how the ions follow a strain or a field, and directions in which it slides are pinned. That can leave one cell's modulus a fifth too high. The moduli are Voigt's averages, an upper bound. Neighbours are counted within 0.4 Å of the sum of their covalent radii but not across four-membered rings, and their means are over the atoms. The mean bond length averages each kind of bond's median. The formation energy is from the elements' crystals and molecules, whose runs had their own cutoff and k-meshes, with no correction. The electrons' responses are plain r²SCAN's. The spectrum is of independent electrons on a finer mesh, with the empty bands raised by HSE06's shift. Tauc's line is fitted where α is 100,000 to 400,000 per cm. The index is at 1550 nm, from that spectrum alone. The index leaves out the defects' absorption, below the Tauc gap or under 0.25 eV in r²SCAN. From that cut up to the foot of the range of Tauc's fit, or to 0.2 eV above the cut if that is higher, ε₂ is capped by a curve of Tauc's form, (1 − cut/E)², which is scaled to meet the spectrum there, so that ε₂ falls to zero with no step. That shape is a choice. The index's standard error holds the cut and the cap still. A nearly gapless cell's index can be a fifth from the others'.", "check_against_measurements": {"summary": "Against measurements on chalcogenide films and glasses, this method's mean error, and its root-mean-square error in a change, were: density 3% low and 4% (32 cases, and 1 with no value); Young's modulus 14% low and 20% (32 cases); index 7% high and 11% (18 cases); dielectric constant κ 4% high and 24% (8 cases, and 2 with no value); Tauc gap 22% low and 29% (27 cases). Over amorphous materials of all sorts, they were 1% high and 2% for 50 bond lengths, and 1% high and 13% for 53 coordination numbers. Between like materials the Tauc gap did no better than predicting no change. There were too few cases to judge dielectric constant κ. No formation energy or thermal conductivity was compared. The check didn't have the cap on the spectrum, so the errors with that are untested.", "properties": {"density": {"bar": "met", "least_change_taken_as_resolved": "10%"}, "Young's modulus": {"bar": "missed, with an error in a change of 20%, against a bar of 13% and 44% for predicting no change", "least_change_taken_as_resolved": "22%"}, "refractive index": {"bar": "missed, with an error in a change of 11%, against a bar of 3.5% and 22% for predicting no change", "least_change_taken_as_resolved": "13%"}, "mean bond length": {"bar": "missed, with an error in a change of 2.7% among films, against a bar of 2% and 22% for predicting no change", "least_change_taken_as_resolved": "4%"}, "mean coordination number": {"bar": "missed, with an error in a change of 13% (15% among films), against a bar of 10% and 69% for predicting no change", "least_change_taken_as_resolved": "17%"}}, "failed": {"Tauc gap, between like materials": "an error in a change of 29%, against a bar of 9% and 24% for predicting no change"}}, "density_g_per_cm3": {"mean": 4.374, "standard_error": 0.016, "cells": 6}, "youngs_modulus_gpa": null, "refractive_index": {"mean": 3.414, "standard_error": 0.007, "cells": 4}, "static_dielectric_constant": {"mean": 14.882, "standard_error": 0.136, "cells": 3}, "tauc_gap_ev": {"mean": 0.829, "standard_error": 0.057, "cells": 4}, "mean_coordination": {"mean": 3.183, "standard_error": 0.008, "cells": 6}, "mean_bond_length_angstrom": {"mean": 2.422, "standard_error": 0.004, "cells": 6}, "formation_energy_ev_per_atom": {"mean": -0.091, "standard_error": 0.003, "cells": 6}, "reuss_lower_bound_on_youngs_modulus_gpa": null, "neighbours": {"Ge": {"Ge": {"number": 2.233, "median_distance_angstrom": 2.502}, "Se": {"number": 1.109, "median_distance_angstrom": 2.456}, "Si": {"number": 0.457, "median_distance_angstrom": 2.419}}, "Se": {"Ge": {"number": 1.192, "median_distance_angstrom": 2.456}, "Si": {"number": 0.983, "median_distance_angstrom": 2.292}}, "Si": {"Ge": {"number": 1.157, "median_distance_angstrom": 2.419}, "Se": {"number": 2.314, "median_distance_angstrom": 2.292}, "Si": {"number": 0.529, "median_distance_angstrom": 2.347}}}, "spectrum": {"note": "Near and below the gap it includes the defect states that so fast a quench leaves. There one cell's transition can dominate, and so coarse a mesh can exaggerate it.", "photon_energy_ev": [0.3, 0.8, 1.3, 1.8, 2.3, 2.8, 3.3, 3.8], "epsilon_2": [0.0, 1.867, 3.366, 5.097, 6.761, 8.359, 9.901, 10.919]}, "each_cells_hse06_gap_between_levels_at_gamma_ev": [0.896, 0.896, 0.953, 0.657], "hse06_shift_of_the_spectrum_ev": 0.366, "each_cells_refractive_index": [3.424, 3.424, 3.394, 3.414], "notes_on_the_results": {"why_null": "Values of youngs_modulus_gpa and reuss_lower_bound_on_youngs_modulus_gpa that aren't known to be sound are left out.", "remarks": ["Cell 4 gave no response to a field. Its gap in r²SCAN is under 0.25 eV on the spectrum's finer mesh, which is too narrow for a finite field, and its response is left out.", "HSE06's highest filled and lowest empty levels at Γ may be a defect's.", "HSE06's shift is how much further apart it puts the six levels on each side of the gap, on average, than r²SCAN does.", "Tauc's line is fitted to the cells' mean r²SCAN spectrum of independent electrons, raised by HSE06's shift, where α is 100,000 to 400,000 cm⁻¹.", "The cells that have a spectrum have a mean density of 4.368 g/cm³.", "The index depends on the place and the shape of its cut. With a linear ramp from 0.2 eV below the cut to 0.2 eV above it, in place of the cap, it would be 3.568."]}, "run_times": ["melt and quench on a learned NEP in LAMMPS, and an anneal on PET-MAD-S 1.6, 6 runs (100 atoms): 981 to 1,047 s each on 4 vCPUs (AMD EPYC).", "r²SCAN+rVV10 relaxation in VASP, 6 runs (100 atoms): 324 to 1,221 s each on 16 vCPUs (AMD EPYC, Intel Xeon).", "r²SCAN response to a field in VASP, 4 runs (100 atoms): 2,103 to 3,889 s each on 16 vCPUs (AMD EPYC).", "r²SCAN+rVV10 force constants in VASP, 4 runs (100 atoms): 490 to 509 s each on 16 vCPUs (AMD EPYC).", "r²SCAN+rVV10 elastic constants in VASP, 6 runs (100 atoms): 585 to 813 s each on 16 vCPUs (AMD EPYC, Intel Xeon).", "HSE06 levels in VASP, 4 runs (100 atoms): 112 to 203 s each on 16 vCPUs (AMD EPYC).", "r²SCAN optical spectrum in VASP, 4 runs (100 atoms): 280 to 716 s each on 16 vCPUs (AMD EPYC, Intel Xeon)."]}